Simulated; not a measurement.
{"formula": "CaAg2Zn2", "space_group": "I4/mmm", "property": "relaxed structure and formation energy", "method": {"name": "r²SCAN", "program": "dft", "known_error": "On alloys and other crystals with few anions or none in our tests, it missed measured formation enthalpies by 0.05 eV per atom and volumes by 1.5% on average. Its competing phases and elements may have used any of our builds. Put on one zero, their energies agreed within 0.13 meV per atom in nine of ten, but about one magnetic run in fifty ended in another state."}, "notes": ["A learned potential took the relaxation's first steps, and DFT finished it. No distortion of lower symmetry was looked for, except any that an order of spins or orbitals brings, so the crystal may be unstable against one.", "The hull is built from a list of measured and predicted phases of these elements, in the same method. Most of those were relaxed by a learned potential and then loosely by DFT, which in a few left the potential's cell as it was.", "In our tests the cohesive energies of 22 transition metals missed by 0.4 eV per atom on average, and a compound carries its elements' errors in proportion.", "The states at the Fermi level are averaged over about 0.1 eV.", "The formation energy is relative to fcc Ca, fcc Ag and hcp Zn.", "Our list of phases has no other structure of this formula, so none was compared."], "values": {"formation_energy_eV_per_atom": -0.203, "energy_above_hull_meV_per_atom": 44, "cohesive_energy_eV_per_atom": 2.36, "band_gap_eV": 0.0, "states_at_fermi_level_per_eV_per_atom": 0.4, "unenhanced_sommerfeld_coefficient_mJ_per_K2_per_mol_of_atoms": 0.95, "density_g_per_cm3": 6.41, "volume_Å3_per_atom": 20.01, "magnetic_order": "none", "dimensions_of_bonding": 3, "is_polar": false, "nearest_neighbours_Å": {"Zn–Zn": 2.44, "Ag–Zn": 2.63, "Ca–Zn": 3.24}, "neighbours": {"Ca": "8 Zn at 3.24 Å and 8 Ag at 3.49 Å", "Ag": "4 Zn at 2.63 Å, 4 Ag at 3.00 Å and 4 Ca at 3.49 Å [distorted cuboctahedron]", "Zn": "1 Zn at 2.44 Å, 4 Ag at 2.63 Å and 4 Ca at 3.24 Å"}, "lowest_mixture_of_other_formulas": [{"formula": "CaAg2Zn3", "space_group": "P6/mmm", "share_of_atoms": 0.8, "formation_energy_eV_per_atom": -0.238, "structure_is_from": "Alexandria"}, {"formula": "CaAg2", "space_group": "Imma", "share_of_atoms": 0.2, "formation_energy_eV_per_atom": -0.28, "structure_is_from": "the Materials Project"}], "energy_above_that_mixture_meV_per_atom": 44}, "structure": {"cell": {"a": 4.249, "c": 11.087}, "sites": [["Ca", "2a", 0, 0, 0], ["Ag", "4d", 0, 0.5, 0.25], ["Zn", "4e", 0, 0, 0.3901]], "relaxed_in": "r²SCAN", "before_relaxation": {"source": "a calculated one from the Alexandria database", "space_group": "I4/mmm", "cell": {"a": 4.27, "c": 11.343}, "sites": [["Ca", "2a", 0, 0, 0], ["Ag", "4d", 0, 0.5, 0.25], ["Zn", "4e", 0, 0, 0.3914]]}}, "notes_on_the_results": {"notes": ["No lower state came from starting with parallel spins."]}, "run_times": {"relaxation_and_ground_state": ["The learned potential PET-MAD, first guess at the structure, which DFT may not use (5 atoms): 18 s on 4 vCPUs (AMD EPYC).", "r²SCAN single point, 5 runs (5 atoms): from 6 s (400 k-points, light settings) to 10 s (864 k-points) on 4 vCPUs (AMD EPYC), summing to 38 s.", "r²SCAN relaxation (5 atoms, 400 k-points, 5 steps): 11 s on 4 vCPUs (AMD EPYC).", "r²SCAN single point with band energies (5 atoms, 512 k-points, bands at 187 k-points): 17 s on 4 vCPUs (AMD EPYC).", "Together these used 5.6 vCPU-minutes."]}}